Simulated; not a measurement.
{"formula": "Y4SiSeS2", "space_group": "P2/m", "property": "plasma frequency and Fermi velocity", "method": {"name": "r²SCAN", "program": "The DFT code and BoltzTraP2 26.3.1", "known_error": "In our tests on 28 metals, its plasma frequencies missed the measured ones by 13% in the median and were mostly too high, most of all in the magnets Fe and FeSn, at 1.7 and 2.6 times the measured."}, "notes": ["BoltzTraP2 interpolated the bands from 6168 irreducible k-points. The sums over the Fermi surface are at 300 K, without spin–orbit coupling. The plasma frequency is Drude's, unscreened. All electrons are taken to have one mean free path λ, which isn't calculated. Correlations that make electrons heavier are left out."], "values": {"plasma_frequency_eV": 4.28, "rms_fermi_velocity_1e5_m_per_s": 7.1, "resistivity_times_mean_free_path_1e-16_ohm_m2": 19.9, "lowest_plasma_frequency_eV": 3.87, "highest_plasma_frequency_eV": 4.71, "resistivity_times_mean_free_path_along_best_axis_1e-16_ohm_m2": 17.4, "resistivity_times_mean_free_path_along_worst_axis_1e-16_ohm_m2": 23.5}, "structure": {"cell": {"a": 6.926, "b": 4.012, "c": 7.002, "beta": 109.35}, "sites": [["Y", "2m", 0.256, 0, 0.7643], ["Y", "2n", 0.249, 0.5, 0.2413], ["Si", "1a", 0, 0, 0], ["Se", "1f", 0, 0.5, 0.5], ["S", "1e", 0.5, 0.5, 0], ["S", "1g", 0.5, 0, 0.5]], "relaxed_in": "r²SCAN", "starting_structure": "a calculated one from the Alexandria database"}, "ground_state": {"method": "r²SCAN", "program": "dft", "energy_above_hull_meV_per_atom": 21, "magnetic_order": "none"}, "notes_on_the_results": {"notes": ["The plasma frequency is 4.71 eV at 6° from a, 4.23 along b and 3.87 at 6° from the normal to the ab plane, with a root mean square of 4.28. On their own k-mesh, these sums have 0.32 states per eV and atom at the Fermi level.", "The resistivity times λ is 17.4 × 10⁻¹⁶ Ω m² at 2° from a, 19.7 along b and 23.5 at 2° from the normal to the ab plane, with a harmonic mean of 19.9."]}, "run_times": {"this_property": ["r²SCAN single point with band energies, 11 runs (8 atoms, 250 k-points): from 8 s (bands at 113 k-points) to 33 s (bands at 2,056 k-points) on 16 vCPUs (AMD EPYC), summing to 3.5 min.", "BoltzTraP2, band interpolation and Boltzmann transport, 4 runs (8 atoms, 4 bands): from 5 s (113 irreducible k-points) to 27 s (2,194 irreducible k-points) on 4 vCPUs (AMD EPYC), summing to 46 s.", "BoltzTraP2, band interpolation and Boltzmann transport (8 atoms, 4 bands, 6,168 irreducible k-points): 95 s on 32 vCPUs (AMD EPYC).", "Together these used 1.8 vCPU-hours."]}}